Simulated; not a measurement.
{"formula": "Ba4SnS5", "space_group": "I4", "property": "effective masses", "method": {"name": "r²SCAN+rVV10 without spin–orbit coupling or phonons, as the bare bands' conductivity masses, averaged over each edge's carriers at 300 K", "program": "The DFT code and BoltzTraP2 26.3.1", "known_error": "In our tests against HSE06 with spin–orbit coupling, r²SCAN's mean masses were 8% off for the electrons of 12 semiconductors and 13% off for the holes of nine, which were mostly too light."}, "notes": ["A carrier's mass is the harmonic mean over directions.", "The distance to the next band is the least at one k-point, among the states within 0.1 eV of the edge.", "Coordinates of k are in the reciprocal axes of the conventional cell.", "The remaining notes are on the crystal's structure and ground state.", "The gap in r²SCAN+rVV10 is typically 20 to 30% too narrow, by our tests."], "caution": "Some of these results are doubtful; see the notes after them.", "values": {"electron_mass_mₑ": 0.49, "electron_masses_by_direction_mₑ": {"in the ab plane": 0.39, "along c": 1.0}, "electron_density_of_states_mass_mₑ": 0.6, "effective_density_of_conduction_states_at_300_K_per_cm3": 1.2e+19, "conduction_bottom_at": "zone-boundary point k = (1, 0, 0)", "distance_to_the_next_conduction_band_eV": 0.4, "hole_mass_mₑ": 1.3, "hole_masses_by_direction_mₑ": {"in the ab plane": 16, "along c": 0.47}, "hole_density_of_states_mass_mₑ": 6.4, "effective_density_of_valence_states_at_300_K_per_cm3": 4.1e+20, "valence_top_at": "zone-boundary point k = (0.5, 0, 0.5)", "distance_to_the_next_valence_band_eV": 0.86}, "structure": {"cell": {"a": 9.921, "c": 6.36}, "sites": [["Ba", "8c", 0.1002, 0.2979, 0], ["Sn", "2a", 0, 0, 0.4881], ["S", "2a", 0, 0, 0.0888], ["S", "8c", 0.0968, 0.2942, 0.499]], "relaxed_in": "r²SCAN+rVV10", "starting_structure": "a calculated one from the Alexandria database"}, "ground_state": {"method": "r²SCAN+rVV10", "program": "dft", "energy_above_hull_meV_per_atom": 41, "magnetic_order": "none"}, "notes_on_the_results": {"notes": ["HSE06 puts the valence top at zone-boundary point k = (0.5, 0.5, 0.5), so the holes' masses may differ from these."]}, "run_times": {"this_property": ["r²SCAN+rVV10 single point with band energies (10 atoms, 32 k-points, bands at 31 k-points): 16 s on 4 vCPUs (AMD EPYC).", "r²SCAN+rVV10 single point with band energies, 5 runs (10 atoms, 32 k-points): from 17 s (bands at 260 k-points) to 25 s (bands at 266 k-points) on 16 vCPUs (AMD EPYC), summing to 1.7 min.", "BoltzTraP2, band interpolation and Boltzmann transport (10 atoms, 3 bands, 724 irreducible k-points): 17 s on 4 vCPUs (AMD EPYC).", "Together these used 30 vCPU-minutes."]}}